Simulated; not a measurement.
{"formula": "Sr2AgNpO6", "space_group": "C2/m", "property": "band gap", "method": {"name": "HSE06, without phonons or spin–orbit coupling", "program": "dft", "known_error": "We have no test on such magnets, and in our tests on four magnetic dioxides of actinides HSE06 missed the measured gap by 0.3 eV on average."}, "notes": ["Whether the gap is direct is judged in the zone of the magnetic cell, which is twice as large as the crystal's primitive cell and folds its bands.", "HSE06 with spin–orbit coupling isn't set up here for magnets.", "Spin–orbit coupling, which is left out, splits a partly filled f shell, and may change this gap markedly.", "The remaining notes are on the crystal's structure and ground state.", "A partly filled 5f shell has several states in r²SCAN, and a calculation can end in one that is up to 0.1 eV per atom above the lowest, with another gap and another ranking of the magnetic orders.", "The ground state's moments on neptunium are the spins alone, without the orbital moments that spin–orbit coupling brings. The real moments on neptunium, and their order, may be quite different, or they may vanish.", "r²SCAN puts the filled 5f levels of neptunium too high and the empty ones too low, so the real gap may be much wider than r²SCAN's, as it was by 1.5 to 2 eV in our tests of three dioxides.", "r²SCAN can choose the wrong magnetic order, or give one to a crystal that really has none."], "structure": {"cell": {"a": 10.745, "b": 5.763, "c": 5.822, "beta": 123.21}, "sites": [["Ag", "2a", 0, 0, 0], ["Sr", "4i", 0.2518, 0, 0.7241], ["Np", "2d", 0, 0.5, 0.5], ["O", "4i", 0.292, 0, 0.1837], ["O", "8j", 0.0635, 0.2506, 0.3183]], "relaxed_in": "r²SCAN", "starting_structure": "a calculated one from the Alexandria database"}, "values": {"band_gap_eV": 1.51, "gap_type": "indirect", "least_direct_gap_eV": 2.05, "band_gap_with_spin_orbit_eV": null}, "ground_state": {"method": "r²SCAN", "program": "dft", "energy_above_hull_meV_per_atom": 48, "band_gap_eV": 0.38, "band_gap_with_spin_orbit_eV": 0.33, "magnetic_order": "antiferromagnetic"}, "run_times": {"this_property": ["HSE06 single point with band energies, 2 runs (20 atoms, 24 k-points, bands at 8 k-points, spin-polarised): 5.5 to 6.2 min each on 16 vCPUs (Intel Xeon).", "PBEsol+U single point, 4 runs (20 atoms, 8 k-points, spin-polarised): 19 to 29 s each on 4 vCPUs (Intel Xeon), summing to 90 s.", "PBEsol+U search for the lowest filling of the orbitals (20 atoms, 8 k-points, spin-polarised, light settings): 25 s on 4 vCPUs (Intel Xeon).", "Together these used 3.3 vCPU-hours."]}}